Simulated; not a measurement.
{"formula": "MnSb2S4", "space_group": "C2/m", "property": "relaxed structure and formation energy", "method": {"name": "r²SCAN+rVV10", "program": "dft", "known_error": "On crystals of molecules or chains in our tests, it missed measured formation enthalpies by 0.07 eV per atom and volumes by 3% on average. Its competing phases and elements may have used any of our builds. Put on one zero, their energies agreed within 0.13 meV per atom in nine of ten, but about one magnetic run in fifty ended in another state."}, "notes": ["A learned potential took the relaxation's first steps, and DFT finished it. No distortion of lower symmetry was looked for, except any that an order of spins or orbitals brings, so the crystal may be unstable against one.", "The values with spin–orbit coupling rest on a further run, with no atom moved and the spins started along c. All the others leave it out.", "The hull is built from a list of measured and predicted phases of these elements, in the same method. Most of those were relaxed by a learned potential and then loosely by DFT, which in a few left the potential's cell as it was.", "In our tests the cohesive energies of 22 transition metals missed by 0.4 eV per atom on average, and a compound carries its elements' errors in proportion.", "A label such as Mn1 counts that element's sites, in the structure's order.", "The relaxed crystal is itself among the listed phases, one from the Materials Project.", "A non-collinear magnetic order, of which none was calculated, may be lower.", "Its gap is called direct or indirect in the zone of the magnetic cell, which is twice as large as the crystal's primitive cell and folds its bands.", "Without a U, the gap in r²SCAN+rVV10 of a compound with moments on an open d shell can be several times too narrow.", "r²SCAN+rVV10 can choose the wrong magnetic order, or give one to a crystal that really has none."], "structure": {"cell": {"a": 12.557, "b": 3.802, "c": 15.062, "beta": 113.94}, "sites": [["Mn", "2a", 0, 0, 0], ["Mn", "2c", 0, 0, 0.5], ["Sb", "4i", 0.2312, 0, 0.3736], ["Sb", "4i", 0.3546, 0, 0.1306], ["S", "4i", 0.0069, 0, 0.1674], ["S", "4i", 0.1608, 0, 0.6724], ["S", "4i", 0.3441, 0, 0.9623], ["S", "4i", 0.3876, 0, 0.5412]], "relaxed_in": "r²SCAN+rVV10", "before_relaxation": {"source": "a calculated one from the Materials Project", "space_group": "C2/m", "cell": {"a": 12.678, "b": 3.829, "c": 15.503, "beta": 113.7}, "sites": [["Mn", "2a", 0, 0, 0], ["Mn", "2c", 0, 0, 0.5], ["Sb", "4i", 0.2316, 0, 0.3758], ["Sb", "4i", 0.354, 0, 0.1266], ["S", "4i", 0.0058, 0, 0.1633], ["S", "4i", 0.1582, 0, 0.6667], ["S", "4i", 0.3453, 0, 0.9627], ["S", "4i", 0.3865, 0, 0.5395]]}}, "values": {"formation_energy_eV_per_atom": -0.541, "energy_above_hull_meV_per_atom": 2, "cohesive_energy_eV_per_atom": 3.59, "band_gap_eV": 1.16, "gap_is_direct": false, "least_direct_gap_eV": 1.39, "density_g_per_cm3": 4.31, "volume_Å3_per_atom": 23.47, "magnetic_order": "antiferromagnetic", "kind_of_order_is_decided_in_this_method": true, "net_moment_μB_per_formula_unit": 0.0, "formation_energy_with_spin_orbit_eV_per_atom": -0.533, "band_gap_with_spin_orbit_eV": 1.11, "dimensions_of_bonding": 1, "is_polar": false, "nearest_neighbours_Å": {"Sb–S": 2.48, "Mn–S": 2.49}, "neighbours": {"Mn1 and Mn2": "6 S at 2.49 to 2.62 Å [MnS₆ octahedron, angles 85 to 95°]", "Sb1": "6 S (3 at 2.49 to 2.59 and 3 at 3.01 to 3.24 Å)", "Sb2": "5 S (1 at 2.48, 2 at 2.59 and 2 at 2.99 Å)", "S1": "1 Mn at 2.49 Å and 3 Sb (2 at 2.59 and 1 at 3.24 Å)", "S2": "1 Mn at 2.56 Å and 2 Sb at 2.59 Å", "S3 and S4": "3 Sb (1 at 2.48 to 2.49 and 2 at 2.99 to 3.01 Å) and 2 Mn at 2.59 to 2.62 Å"}, "shortest_distances_of_other_pairs_Å": {"Mn–Sb": 3.66, "Mn–Mn": 3.8, "Sb–Sb": 3.8}, "lowest_mixture_of_other_formulas": [{"formula": "Sb2S3", "space_group": "Pnma", "share_of_atoms": 0.714, "formation_energy_eV_per_atom": -0.319, "structure_is_from": "the Materials Project"}, {"formula": "MnS", "space_group": "F-43m", "share_of_atoms": 0.286, "formation_energy_eV_per_atom": -1.103, "structure_is_from": "the Materials Project"}], "energy_above_that_mixture_meV_per_atom": 2}, "measured": ["Measured on MnSb2S4 (phase not stated): band gap 1.0 eV (600 to 750 K, thermal gap, electrical conductivity).", "Measured on MnSb2S4 (Pnma): density 4.512 g/cm³ (single crystal, 295 K, X-ray density, single-crystal X-ray diffraction).", "Measured on MnSb2S4 (Pnma): volume 22.45 Å³/atom (diffraction)."], "notes_on_the_results": {"notes": ["Through its 6 S, Mn1 shares edges with 2 Mn and 6 Sb, and corners with 6 Sb. Through its 6 S, Mn2 shares edges with 2 Mn and 6 Sb, and corners with 4 Sb. Through its 6 S, Sb1 shares edges with 3 Mn and 4 Sb, and corners with 3 Mn and 2 Sb (Sb–S–Sb 119°). Through its 5 S, Sb2 shares edges with 3 Mn and 4 Sb, and corners with 2 Mn and 2 Sb (Sb–S–Sb 119°).", "The strongest bonds, judged by their lengths, form chains, and the shortest contact between those is Sb–S at 2.99 Å.", "The formation energy is relative to antiferromagnetic δ-Mn (lower in r²SCAN+rVV10 than its usual form), rhombohedral Sb and orthorhombic S₈.", "The MnS in the mixture lies 13 meV per atom below its usual form, which is in space group Fm-3m (COD 9008675).", "Another structure of this formula, a measured one (COD 9011491) in space group Pnma, is level with the crystal, and its volume is about 5% smaller."]}, "run_times": {"relaxation_and_ground_state": ["r²SCAN+rVV10 single point, 4 runs (14 atoms, 36 k-points, spin-polarised): from 9 s (light settings) to 15 s on 4 vCPUs (AMD EPYC), summing to 45 s.", "r²SCAN+rVV10 single point, 12 runs (spin-polarised, light settings): from 6 s (14 atoms, 40 k-points) to 16 s (56 atoms, 10 k-points) on 16 vCPUs, summing to 2.2 min.", "r²SCAN+rVV10 relaxation, 4 runs (spin-polarised): from 12 s (14 atoms, 144 k-points, 2 steps) to 43 s (28 atoms, 72 k-points, 5 steps) on 16 vCPUs (AMD EPYC), summing to 87 s.", "r²SCAN+rVV10 single point with band energies, 5 runs (28 atoms, spin-polarised): from 18 s (12 k-points, bands at 14 k-points) to 91 s (72 k-points, bands at 88 k-points) on 16 vCPUs (AMD EPYC), summing to 4.8 min.", "r²SCAN+rVV10+SOC single point with band energies (28 atoms, 12 k-points, bands at 14 k-points): 5.1 min on 16 vCPUs (AMD EPYC).", "Together these used 3.6 vCPU-hours."]}}